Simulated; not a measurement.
{"material": "amorphous Hf₀.₇Si₀.₃O₁.₄₅N₀.₃₆ on 4H-SiC", "family": "amorphous insulators on GaN and silicon carbide", "design": {"channel": "4H-SiC", "host": "Hf", "guest": "Si", "share": 0.3, "nitrogen": 0.2}, "what": "one cell of amorphous Hf₀.₇Si₀.₃O₁.₄₅N₀.₃₆", "formula": "Hf26N14O53Si11", "method": "Quenched from the melt with the learned potential PET-MAD, which also gave the vibrations, and relaxed with its cell in r²SCAN (our DFT code). The gap with vibrations is from one snapshot, so its difference from the gap at rest is noisy. A gap is at Γ. It passes over one filled level for every 20 anions, and up to as many empty ones that are spread over fewer than ten atoms. The optical permittivity is from r²SCAN in VASP.", "check_against_measurements": {"summary": "Barriers for holes were compared with 18 photoemission values from three groups, mostly of simple oxides on GaN. A change of insulator within one group's values was 0.63 eV off, against 1.03 eV for predicting no change, but among the metal oxides alone it was hardly better than predicting no change. Barriers for electrons failed the same check (1.6 eV off, no better than no change), and oxynitrides, the interface's own dipole and the other properties are unchecked.", "properties": {"barrier for holes": {"bar": "missed, with an error in a change of 0.63 eV, where 0.5 was allowed and predicting no change gives 1.03", "least_change_taken_as_resolved": "0.65 eV"}}, "failed": {"barrier for electrons": "an error in a change of 1.63 eV, against a bar of 0.50 and 1.60 for predicting no change"}}, "known_limit": "Against 12 measured cases on GaN and SiC, ten of this method's conduction edges were within about 0.8 eV, as often high as low. MgO's was about 3 eV too low, and that of an oxide of Al and Ti 1.5 eV too high. So a change in the barrier for electrons between insulators was no better than predicting none.", "caveats": ["By our own rule, a cell is partly crystallised if its cations' strongest Bragg peak is over half a perfect crystal's. Glassy ones have 0.15 to 0.4 of it, and some lie between.", "The hybrid's gaps of these glasses can miss those of real films by about 2 eV either way. Silica's is 9.9 eV against a measured 8.9 (Afanas'ev and Stesmans, 2000), and MgO's barriers on GaN are 2.3 eV for holes and 0.1 for electrons, against a measured 1.2 and 2.8 (Supardan and colleagues, 2019)."], "quench_ps": 14.4, "partly_crystallised": false, "density_g_cm3": 6.941, "optical_permittivity_zz": 3.77, "gap_ev": {"r2scan": 3.808, "hse06": 4.686, "dielectric_dependent_pbe0": 5.562, "dielectric_dependent_pbe0_with_vibrations": 5.293}, "cations": {"Hf": {"anions_around": 5.731, "median_bond_angstrom": 2.107}, "Si": {"anions_around": 4.0, "median_bond_angstrom": 1.648}}, "largest_force_left_ev_angstrom": 0.044, "structure_from_learned_potential": {"lattice_angstrom": [[11.286, 0.0, 0.0], [0.0, 11.286, 0.0], [0.0, 0.0, 11.286]], "sites_fractional": [["O", 0.6981, 0.6522, 0.4571], ["Hf", 0.6391, 0.2625, 0.4906], ["Hf", 0.4171, 0.4516, 0.4681], ["O", 0.8749, 0.329, 0.6709], ["Hf", 0.9621, 0.2596, 0.5262], ["O", 0.8094, 0.2858, 0.4296], ["O", 0.7599, 0.583, 0.9988], ["Hf", 0.6012, 0.1187, 0.8149], ["O", 0.7604, 0.4961, 0.76], ["O", 0.2748, 0.205, 0.6978], ["Hf", 0.1893, 0.9016, 0.1843], ["O", 0.3322, 0.4354, 0.8929], ["N", 0.9843, 0.8593, 0.5525], ["O", 0.5842, 0.7657, 0.168], ["Si", 0.8997, 0.4509, 0.7485], ["Hf", 0.2859, 0.6438, 0.2482], ["O", 0.0866, 0.8017, 0.8032], ["O", 0.5456, 0.4092, 0.966], ["Hf", 0.7751, 0.8324, 0.769], ["O", 0.3213, 0.7851, 0.7425], ["O", 0.1996, 0.6185, 0.9485], ["Hf", 0.8989, 0.2023, 0.8227], ["O", 0.5318, 0.9671, 0.122], ["O", 0.1509, 0.5496, 0.3404], ["N", 0.7287, 0.9119, 0.5946], ["O", 0.5824, 0.5373, 0.2369], ["O", 0.1801, 0.9376, 0.365], ["O", 0.8073, 0.6978, 0.6549], ["O", 0.153, 0.4066, 0.0362], ["O", 0.1507, 0.0122, 0.7841], ["Hf", 0.6461, 0.5978, 0.6454], ["Si", 0.4125, 0.2126, 0.6671], ["Si", 0.4517, 0.0823, 0.0777], ["O", 0.6019, 0.8635, 0.3717], ["O", 0.0773, 0.3786, 0.4927], ["N", 0.1192, 0.7423, 0.2268], ["O", 0.6195, 0.9397, 0.8155], ["Si", 0.1621, 0.1164, 0.6848], ["O", 0.8951, 0.0831, 0.5315], ["Hf", 0.5053, 0.8009, 0.8034], ["O", 0.3388, 0.1083, 0.4021], ["O", 0.3345, 0.5325, 0.1163], ["N", 0.3728, 0.897, 0.5111], ["N", 0.3476, 0.8063, 0.1938], ["O", 0.3214, 0.0581, 0.1358], ["Si", 0.4651, 0.4199, 0.8449], ["Hf", 0.338, 0.2092, 0.2644], ["O", 0.1808, 0.7137, 0.5575], ["Si", 0.2561, 0.4967, 0.9995], ["Hf", 0.2415, 0.7779, 0.9054], ["Hf", 0.7049, 0.9204, 0.2337], ["O", 0.8872, 0.8166, 0.9168], ["Hf", 0.8416, 0.7679, 0.4899], ["Si", 0.0514, 0.1728, 0.2361], ["N", 0.9523, 0.2664, 0.1785], ["Hf", 0.1063, 0.5451, 0.5306], ["O", 0.285, 0.5099, 0.5659], ["O", 0.4798, 0.1026, 0.9408], ["Hf", 0.5573, 0.9455, 0.5226], ["Si", 0.4671, 0.8275, 0.1067], ["N", 0.8646, 0.0161, 0.7685], ["N", 0.729, 0.3593, 0.1111], ["O", 0.1785, 0.2345, 0.2192], ["N", 0.9643, 0.5671, 0.1609], ["Hf", 0.9847, 0.4071, 0.0719], ["Hf", 0.8743, 0.6923, 0.0545], ["O", 0.7454, 0.0853, 0.2046], ["O", 0.5128, 0.5199, 0.7579], ["Hf", 0.558, 0.3861, 0.1655], ["O", 0.4469, 0.2794, 0.5457], ["O", 0.9641, 0.6433, 0.4096], ["Hf", 0.3645, 0.7237, 0.5579], ["Hf", 0.7831, 0.2488, 0.2425], ["O", 0.8101, 0.8105, 0.154], ["Hf", 0.5736, 0.6788, 0.3335], ["Hf", 0.0017, 0.9812, 0.4165], ["Hf", 0.7287, 0.4216, 0.9402], ["O", 0.6153, 0.301, 0.3178], ["O", 0.5881, 0.4537, 0.5314], ["N", 0.4214, 0.8038, 0.965], ["O", 0.8472, 0.9015, 0.3602], ["Hf", 0.0107, 0.9549, 0.8925], ["O", 0.6531, 0.7119, 0.8222], ["N", 0.9177, 0.3913, 0.8929], ["Si", 0.2736, 0.9954, 0.4604], ["N", 0.4081, 0.632, 0.3959], ["N", 0.1673, 0.0325, 0.5611], ["O", 0.1422, 0.8931, 0.0072], ["O", 0.7254, 0.2315, 0.8779], ["Hf", 0.1321, 0.8595, 0.6444], ["O", 0.4816, 0.2859, 0.7767], ["O", 0.0472, 0.0301, 0.2087], ["O", 0.9988, 0.5278, 0.6792], ["O", 0.9892, 0.122, 0.945], ["Si", 0.8009, 0.0382, 0.6304], ["O", 0.3888, 0.373, 0.3116], ["O", 0.5977, 0.0986, 0.4496], ["Si", 0.0372, 0.6273, 0.2806], ["O", 0.481, 0.0856, 0.6754], ["O", 0.478, 0.2105, 0.1437], ["O", 0.7088, 0.154, 0.6499], ["O", 0.0271, 0.1629, 0.3808], ["O", 0.0438, 0.1979, 0.6913], ["N", 0.5306, 0.7415, 0.6228]]}, "structure_after_r2scan": {"lattice_angstrom": [[11.409, 0.011, -0.069], [0.011, 11.22, -0.025], [-0.069, -0.025, 11.203]], "sites_fractional": [["O", 0.6984, 0.6494, 0.4579], ["Hf", 0.638, 0.266, 0.4885], ["Hf", 0.4123, 0.4497, 0.4713], ["O", 0.8728, 0.3292, 0.6692], ["Hf", 0.9589, 0.2597, 0.5242], ["O", 0.8062, 0.284, 0.428], ["O", 0.7675, 0.5839, 0.9983], ["Hf", 0.6028, 0.1197, 0.8173], ["O", 0.7582, 0.4958, 0.7572], ["O", 0.2774, 0.2037, 0.6994], ["Hf", 0.1912, 0.8978, 0.1861], ["O", 0.3331, 0.4348, 0.887], ["N", 0.9868, 0.8556, 0.5497], ["O", 0.584, 0.767, 0.1709], ["Si", 0.897, 0.4522, 0.7475], ["Hf", 0.2887, 0.6375, 0.2488], ["O", 0.0906, 0.8034, 0.8036], ["O", 0.547, 0.4173, 0.9617], ["Hf", 0.7779, 0.8318, 0.7721], ["O", 0.3273, 0.7857, 0.7447], ["O", 0.2052, 0.6196, 0.9487], ["Hf", 0.8992, 0.2023, 0.8214], ["O", 0.5282, 0.9698, 0.1286], ["O", 0.1548, 0.5483, 0.3419], ["N", 0.7334, 0.9101, 0.5952], ["O", 0.5726, 0.5398, 0.2388], ["O", 0.1787, 0.9375, 0.3659], ["O", 0.8085, 0.6975, 0.6567], ["O", 0.1552, 0.4039, 0.0282], ["O", 0.1509, 0.0147, 0.7856], ["Hf", 0.6464, 0.5998, 0.6437], ["Si", 0.4134, 0.2116, 0.6678], ["Si", 0.4488, 0.0835, 0.078], ["O", 0.6055, 0.8644, 0.3747], ["O", 0.0679, 0.3808, 0.4861], ["N", 0.123, 0.738, 0.2251], ["O", 0.625, 0.9406, 0.8197], ["Si", 0.1622, 0.1193, 0.686], ["O", 0.8969, 0.0816, 0.533], ["Hf", 0.5097, 0.8018, 0.8078], ["O", 0.3307, 0.1144, 0.4004], ["O", 0.3375, 0.5241, 0.1146], ["N", 0.3747, 0.9024, 0.5082], ["N", 0.349, 0.8019, 0.1971], ["O", 0.3197, 0.0575, 0.1339], ["Si", 0.4654, 0.4242, 0.8406], ["Hf", 0.3285, 0.2116, 0.2598], ["O", 0.1854, 0.7123, 0.5599], ["Si", 0.2586, 0.4941, 0.9953], ["Hf", 0.2457, 0.7798, 0.9053], ["Hf", 0.7055, 0.9185, 0.2352], ["O", 0.8923, 0.8177, 0.9191], ["Hf", 0.8418, 0.7665, 0.4912], ["Si", 0.0442, 0.1689, 0.2309], ["N", 0.9458, 0.2637, 0.173], ["Hf", 0.1075, 0.5433, 0.5326], ["O", 0.2788, 0.4965, 0.5679], ["O", 0.4806, 0.1007, 0.9408], ["Hf", 0.5599, 0.9469, 0.5261], ["Si", 0.4669, 0.8288, 0.111], ["N", 0.8702, 0.0144, 0.7697], ["N", 0.7206, 0.3608, 0.1119], ["O", 0.1696, 0.2315, 0.2134], ["N", 0.97, 0.5619, 0.1603], ["Hf", 0.9906, 0.4032, 0.0689], ["Hf", 0.881, 0.6921, 0.0558], ["O", 0.7433, 0.0844, 0.2026], ["O", 0.5072, 0.5257, 0.7516], ["Hf", 0.5532, 0.3879, 0.1638], ["O", 0.4465, 0.2773, 0.546], ["O", 0.9669, 0.6417, 0.4082], ["Hf", 0.3665, 0.7324, 0.5606], ["Hf", 0.7804, 0.2493, 0.2408], ["O", 0.8091, 0.8054, 0.1557], ["Hf", 0.5701, 0.68, 0.3386], ["Hf", 0.0004, 0.9803, 0.415], ["Hf", 0.7289, 0.4217, 0.942], ["O", 0.6117, 0.3022, 0.3166], ["O", 0.5859, 0.4523, 0.5322], ["N", 0.4226, 0.8081, 0.967], ["O", 0.8469, 0.9007, 0.3608], ["Hf", 0.0149, 0.9572, 0.895], ["O", 0.6544, 0.7107, 0.8224], ["N", 0.9162, 0.3928, 0.8926], ["Si", 0.2716, 0.9993, 0.4604], ["N", 0.4067, 0.6311, 0.4018], ["N", 0.1658, 0.0346, 0.561], ["O", 0.1481, 0.8941, 0.0079], ["O", 0.7278, 0.2304, 0.8811], ["Hf", 0.1321, 0.8602, 0.6436], ["O", 0.4832, 0.2879, 0.7763], ["O", 0.0434, 0.0245, 0.2057], ["O", 0.9966, 0.5279, 0.6795], ["O", 0.9931, 0.1264, 0.9443], ["Si", 0.8034, 0.0371, 0.6316], ["O", 0.3806, 0.3735, 0.3137], ["O", 0.5966, 0.0996, 0.451], ["Si", 0.0413, 0.6244, 0.2812], ["O", 0.4827, 0.0845, 0.6774], ["O", 0.4697, 0.2151, 0.1416], ["O", 0.7114, 0.1517, 0.6537], ["O", 0.0209, 0.1622, 0.3767], ["O", 0.0455, 0.2017, 0.6912], ["N", 0.5346, 0.7501, 0.6213]]}, "run_times": ["r²SCAN and HSE06 on the channel's crystal in our DFT code (8 atoms): 8 s on 16 vCPUs (Intel Xeon).", "melt, quench and vibrations of the glass with PET-MAD, 6 runs (104 atoms): 2,120 to 2,513 s each on 4 vCPUs (AMD EPYC).", "r²SCAN relaxation of the glass in our DFT code, 6 runs (104 atoms): 270 to 1,382 s each on 16 vCPUs (Intel Xeon).", "levels of the glass in our DFT code, once with HSE06 and twice with dielectric-dependent PBE0, 6 runs (104 atoms): 652 to 1,276 s each on 16 vCPUs (Intel Xeon).", "melt and quench of the insulator on the channel with PET-MAD, 10 runs (283 atoms): 1,268 to 1,896 s each on 16 vCPUs (AMD EPYC).", "r²SCAN relaxation of the stack in our DFT code, 10 runs (379 atoms): 259 to 612 s each on 16 vCPUs (Intel Xeon)."]}